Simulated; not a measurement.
{"formula": "LaFeAsO", "space_group": "P4/nmm", "property": "infrared spectrum", "method": {"name": "r²SCAN, from the harmonic vibrations at Γ and the Born charges, with those charges from Berry phases, and with the electronic permittivity in PBEsol+U (U = 3.5 eV on Fe)", "program": "dft", "known_error": "In our tests of r²SCAN on 200 measured infrared and Raman lines of 41 crystals, half of the frequencies were within 1.6% and nine in ten within 7%, soft ones worst, but no intensity was compared with a measurement; none of those tests was on a magnet."}, "notes": ["By symmetry, the optical modes are 2A1g + 2B1g + 4Eg, seen in Raman spectra alone; and 3A2u + 3Eu, seen in infrared spectra alone.", "Only a few kinds of bond are examined in naming a mode's motion, so it may also stretch others.", "The magnetic order has less symmetry than the atoms, and the modes are averaged over its domains, so any splitting that it causes is left out.", "The lines are at their harmonic, transverse frequencies. Stability away from Γ wasn't calculated. Intensities are areas, averaged over directions and for a mole of the formula as it's written. A relative one has the largest as 100, and is null where symmetry forbids the line. Brackets give the direction of the field that is absorbed. Only the main shares of the kinetic energy are given.", "The remaining notes are on the crystal's structure and ground state.", "In square sheets of Fe in tetrahedra, r²SCAN gives moments that are too large, and often a gap. Real crystals with such sheets are mostly metals, with smaller moments or, as in FeSe and LiFeAs, no magnetic order.", "r²SCAN can choose the wrong magnetic order, or give one to a crystal that really has none."], "caution": "Some of these results are doubtful; see the notes after them.", "structure": {"origin_choice": 2, "cell": {"a": 4.06, "c": 8.882}, "sites": [["La", "2c", 0.25, 0.25, 0.3616], ["Fe", "2a", 0.75, 0.25, 0], ["As", "2c", 0.25, 0.25, 0.8454], ["O", "2b", 0.75, 0.25, 0.5]], "relaxed_in": "r²SCAN", "starting_structure": "a measured one from the Crystallography Open Database"}, "values": {"infrared_active_lines": 6, "strongest_line_cm-1": 310, "its_intensity_km_per_mol": 1408, "total_intensity_km_per_mol": 2733, "highest_polar_longitudinal_frequency_cm-1": 527, "lines": [{"frequency_cm-1": 69, "symmetry": "Eu (⊥ c)", "relative_intensity": 5, "raman_active": false, "kinetic_energy": "La 42%, As 27%, Fe 27%"}, {"frequency_cm-1": 91, "symmetry": "A2u (∥ c)", "relative_intensity": 6, "raman_active": false, "kinetic_energy": "La 45%, As 33%, Fe 20%"}, {"frequency_cm-1": 106, "symmetry": "Eg", "relative_intensity": null, "raman_active": true, "kinetic_energy": "As 55%, Fe 33%"}, {"frequency_cm-1": 125, "symmetry": "Eg", "relative_intensity": null, "raman_active": true, "kinetic_energy": "La 87%"}, {"frequency_cm-1": 170, "symmetry": "A1g", "relative_intensity": null, "raman_active": true, "kinetic_energy": "As 74%, La 26%"}, {"frequency_cm-1": 198, "symmetry": "B1g", "relative_intensity": null, "raman_active": true, "kinetic_energy": "Fe 100%", "motion": "stretches Fe–As"}, {"frequency_cm-1": 205, "symmetry": "A1g", "relative_intensity": null, "raman_active": true, "kinetic_energy": "La 74%, As 26%"}, {"frequency_cm-1": 230, "symmetry": "Eu (⊥ c)", "relative_intensity": 6, "raman_active": false, "kinetic_energy": "Fe 53%, As 46%", "motion": "stretches Fe–As"}, {"frequency_cm-1": 246, "symmetry": "Eg", "relative_intensity": null, "raman_active": true, "kinetic_energy": "Fe 61%, As 39%", "motion": "stretches Fe–As"}, {"frequency_cm-1": 250, "symmetry": "A2u (∥ c)", "relative_intensity": 3, "raman_active": false, "kinetic_energy": "Fe 60%, As 39%", "motion": "stretches Fe–As"}, {"frequency_cm-1": 301, "symmetry": "B1g", "relative_intensity": null, "raman_active": true, "kinetic_energy": "O 100%", "motion": "stretches La–O"}, {"frequency_cm-1": 310, "symmetry": "Eu (⊥ c)", "relative_intensity": 100, "raman_active": false, "kinetic_energy": "O 91%", "motion": "stretches La–O"}, {"frequency_cm-1": 430, "symmetry": "A2u (∥ c)", "relative_intensity": 74, "raman_active": false, "kinetic_energy": "O 92%", "motion": "stretches La–O"}, {"frequency_cm-1": 436, "symmetry": "Eg", "relative_intensity": null, "raman_active": true, "kinetic_energy": "O 100%", "motion": "stretches La–O"}]}, "measured": ["The measured highest infrared-active phonon that isn't an LO mode is 438 cm⁻¹, by far-infrared reflectivity, on a polycrystal (quoted by Hu et al., arXiv:0902.0435, 2009).", "A measured frequency includes anharmonicity, which a harmonic one leaves out, and a mode that the measurement doesn't see can lie higher."], "ground_state": {"method": "r²SCAN", "program": "dft", "energy_above_hull_meV_per_atom": 0, "magnetic_order": "antiferromagnetic"}, "notes_on_the_results": {"notes": ["HSE06 gave no electronic permittivity. The electrons, or their response, did not reach self-consistency. So PBEsol stood in for HSE06, with a U of 3.5 eV on Fe. In our tests PBEsol+U's value was 8 to 34% above HSE06's in seven magnets, and 81% in one with a narrow gap, so it doesn't compare well with another crystal's in HSE06.", "The Born charges, as means over directions and each element's atoms, are 4.82 for La, 0.31 for Fe, −1.75 for As and −3.38 for O. A line's dipole needn't follow from the mean Born charges, since their principal values run from −0.04 to 0.49 for Fe.", "The remaining notes are on the crystal's structure and ground state.", "In its magnetic order, a distortion strains the crystal by up to 1.1%, which is averaged out in the structure that is given."]}, "run_times": {"this_property": ["r²SCAN finite-difference Γ-point phonons with their ground state (16 atoms, 147 k-points, spin-polarised): 14 min on 16 vCPUs (AMD EPYC).", "r²SCAN single point with Berry-phase polarisation, 11 runs (16 atoms, 7×7×7 k-mesh, spin-polarised): 2.7 to 7.5 min each on 16 vCPUs (AMD EPYC), summing to 55 min.", "HSE06 single point (16 atoms, 32 k-points, spin-polarised): 40 s on 16 vCPUs (AMD EPYC).", "HSE06 DFPT permittivity and Born charges with their ground state, stopped by an error, 2 runs (16 atoms, 32 k-points, spin-polarised): 3.3 to 3.5 h each on 32 vCPUs (AMD EPYC).", "PBEsol+U single point, 3 runs (16 atoms, spin-polarised): from 9 s (32 k-points) to 31 s (147 k-points) on 4 vCPUs (AMD EPYC), summing to 50 s.", "PBEsol+U search for the lowest filling of the orbitals (16 atoms, 9 k-points, spin-polarised, light settings): 12 s on 4 vCPUs (AMD EPYC).", "PBEsol+U single point with band energies, 3 runs (16 atoms, 147 k-points, spin-polarised): from 17 s (bands at 30 k-points) to 36 s (bands at 94 k-points) on 16 vCPUs (AMD EPYC), summing to 71 s.", "PBEsol+U DFPT permittivity and Born charges with their ground state (16 atoms, 147 k-points, 384-point k-mesh for the field's response in a reduced basis, spin-polarised): 18 min on 32 vCPUs (Intel Xeon).", "Together these used 247 vCPU-hours."]}}